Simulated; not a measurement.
{"series": "Cr adatoms at steps of Ag", "what_changes": "the step", "about": "These values are gathered from the members' own records, and the series may have further members that aren't given here. A pair of members is compared in the methods that have both. The methods disagree on it if two put it in opposite orders, each by more than any stated margin, and it's otherwise too close to tell if one is within that margin. Signs are counted likewise. A percentage is null where the mean size is within the margin. Agreement between methods doesn't show that they're right.", "quantities": [{"quantity": "barrier for hopping along the step's foot, in eV", "methods_and_checks": ["Plane-wave PAW in the DFT code. Sites and paths were searched on a learned potential that was corrected to each member's first method, and were converged in every semilocal one, while any hybrid's values are single points. The steps lie only four to six rows apart, and wider terraces weren't tried. That, the slab's thinness and its k-mesh can each move a small value by a large part of itself. A barrier for hopping is the highest saddle on the lowest route that was found from the adatom's lowest site to a copy of it, less that site's energy. Against 5 measured barriers along steps, r²SCAN+rVV10's median error is 35% (0.27 eV), and against 10 measured Ehrlich–Schwoebel barriers it is 0.15 eV (120% of their mean size), with 0.68 eV the worst. PBEsol's are 39% and 136%, and RPBE's 30% and 98%. Always guessing the median measured value would err by 18% and 0.05 eV (44%), so both miss our marks. It was noticed afterwards that one measured descent probably counts from a trap at the step's brink. Counted so, r²SCAN+rVV10's median error falls to 0.10 eV (85%), which still misses. Real steps have kinks, at which descent can be easier."], "members": [{"member": "a B step (with a triangular microfacet) of Ag(111)", "r²SCAN+rVV10": 0.251, "PBEsol": 0.277, "RPBE": 0.223}, {"member": "a close-packed step of Ag(100)", "r²SCAN+rVV10": 0.291, "PBEsol": 0.345, "RPBE": 0.27}, {"member": "an A step (with a square microfacet) of Ag(111)", "r²SCAN+rVV10": 0.254, "PBEsol": 0.313, "RPBE": 0.252}], "agreement": {"margin": 0.02, "all methods": {"on_each_member's_sign": {"agree": 3, "disagree": 0}, "on_each_pair's_order": {"agree": 1, "disagree": 0, "too_close_to_tell": 2}}, "PBEsol against r²SCAN+rVV10": {"on_each_member's_sign": {"agree": 3, "disagree": 0}, "on_each_pair's_order": {"agree": 2, "disagree": 0, "too_close_to_tell": 1}, "mean_difference": 0.0463, "mean_absolute_difference_as_percent_of_the_mean_size": 17.5, "mean_absolute_difference_in_changes_between_members_as_percent_of_their_mean_size": 82.5}, "RPBE against r²SCAN+rVV10": {"on_each_member's_sign": {"agree": 3, "disagree": 0}, "on_each_pair's_order": {"agree": 1, "disagree": 0, "too_close_to_tell": 2}, "mean_difference": -0.017, "mean_absolute_difference_as_percent_of_the_mean_size": 6.4, "mean_absolute_difference_in_changes_between_members_as_percent_of_their_mean_size": 65.0}}}, {"quantity": "Ehrlich–Schwoebel barrier, by a hop, in eV", "methods_and_checks": ["Plane-wave PAW in the DFT code. Sites and paths were searched on a learned potential that was corrected to each member's first method, and were converged in every semilocal one, while any hybrid's values are single points. The steps lie only four to six rows apart, and wider terraces weren't tried. That, the slab's thinness and its k-mesh can each move a small value by a large part of itself. An Ehrlich–Schwoebel barrier is the descent's saddle less that of the terrace's hop. Against 5 measured barriers along steps, r²SCAN+rVV10's median error is 35% (0.27 eV), and against 10 measured Ehrlich–Schwoebel barriers it is 0.15 eV (120% of their mean size), with 0.68 eV the worst. PBEsol's are 39% and 136%, and RPBE's 30% and 98%. Always guessing the median measured value would err by 18% and 0.05 eV (44%), so both miss our marks. It was noticed afterwards that one measured descent probably counts from a trap at the step's brink. Counted so, r²SCAN+rVV10's median error falls to 0.10 eV (85%), which still misses. Real steps have kinks, at which descent can be easier."], "members": [{"member": "a B step (with a triangular microfacet) of Ag(111)", "r²SCAN+rVV10": 0.399, "PBEsol": 0.436, "RPBE": 0.316}, {"member": "a close-packed step of Ag(100)", "r²SCAN+rVV10": 0.292, "PBEsol": 0.302, "RPBE": 0.188}, {"member": "an A step (with a square microfacet) of Ag(111)", "r²SCAN+rVV10": 0.442, "PBEsol": 0.503, "RPBE": 0.362}], "agreement": {"margin": 0.02, "all methods": {"on_each_member's_sign": {"agree": 3, "disagree": 0}, "on_each_pair's_order": {"agree": 3, "disagree": 0}}, "PBEsol against r²SCAN+rVV10": {"on_each_member's_sign": {"agree": 3, "disagree": 0}, "on_each_pair's_order": {"agree": 3, "disagree": 0}, "mean_difference": 0.036, "mean_absolute_difference_as_percent_of_the_mean_size": 9.5, "mean_absolute_difference_in_changes_between_members_as_percent_of_their_mean_size": 34.0}, "RPBE against r²SCAN+rVV10": {"on_each_member's_sign": {"agree": 3, "disagree": 0}, "on_each_pair's_order": {"agree": 3, "disagree": 0}, "mean_difference": -0.089, "mean_absolute_difference_as_percent_of_the_mean_size": 23.6, "mean_absolute_difference_in_changes_between_members_as_percent_of_their_mean_size": 16.0}}}, {"quantity": "Ehrlich–Schwoebel barrier, by exchange, in eV", "methods_and_checks": ["Plane-wave PAW in the DFT code. Sites and paths were searched on a learned potential that was corrected to each member's first method, and were converged in every semilocal one, while any hybrid's values are single points. The steps lie only four to six rows apart, and wider terraces weren't tried. That, the slab's thinness and its k-mesh can each move a small value by a large part of itself. An Ehrlich–Schwoebel barrier is the descent's saddle less that of the terrace's hop. Against 5 measured barriers along steps, r²SCAN+rVV10's median error is 35% (0.27 eV), and against 10 measured Ehrlich–Schwoebel barriers it is 0.15 eV (120% of their mean size), with 0.68 eV the worst. PBEsol's are 39% and 136%, and RPBE's 30% and 98%. Always guessing the median measured value would err by 18% and 0.05 eV (44%), so both miss our marks. It was noticed afterwards that one measured descent probably counts from a trap at the step's brink. Counted so, r²SCAN+rVV10's median error falls to 0.10 eV (85%), which still misses. Real steps have kinks, at which descent can be easier."], "members": [{"member": "a B step (with a triangular microfacet) of Ag(111)", "r²SCAN+rVV10": 0.139, "PBEsol": 0.125, "RPBE": 0.062}, {"member": "a close-packed step of Ag(100)", "r²SCAN+rVV10": 0.072, "PBEsol": -0.026, "RPBE": -0.084}, {"member": "an A step (with a square microfacet) of Ag(111)", "r²SCAN+rVV10": 0.318, "PBEsol": 0.305, "RPBE": 0.181}], "agreement": {"margin": 0.02, "all methods": {"on_each_member's_sign": {"agree": 2, "disagree": 1}, "on_each_pair's_order": {"agree": 3, "disagree": 0}}, "PBEsol against r²SCAN+rVV10": {"on_each_member's_sign": {"agree": 2, "disagree": 1}, "on_each_pair's_order": {"agree": 3, "disagree": 0}, "mean_difference": -0.0417, "mean_absolute_difference_as_percent_of_the_mean_size": 23.6, "mean_absolute_difference_in_changes_between_members_as_percent_of_their_mean_size": 34.6}, "RPBE against r²SCAN+rVV10": {"on_each_member's_sign": {"agree": 2, "disagree": 1}, "on_each_pair's_order": {"agree": 3, "disagree": 0}, "mean_difference": -0.123, "mean_absolute_difference_as_percent_of_the_mean_size": 69.9, "mean_absolute_difference_in_changes_between_members_as_percent_of_their_mean_size": 32.1}}}, {"quantity": "energy at the step's foot, from the terrace, in eV", "methods_and_checks": ["Plane-wave PAW in the DFT code. Sites and paths were searched on a learned potential that was corrected to each member's first method, and were converged in every semilocal one, while any hybrid's values are single points. The steps lie only four to six rows apart, and wider terraces weren't tried. That, the slab's thinness and its k-mesh can each move a small value by a large part of itself. It is negative where the step's foot binds the adatom more strongly than the terrace does. It wasn't checked against measurements."], "members": [{"member": "a B step (with a triangular microfacet) of Ag(111)", "r²SCAN+rVV10": -0.594, "PBEsol": -0.654, "RPBE": -0.479}, {"member": "a close-packed step of Ag(100)", "r²SCAN+rVV10": -0.397, "PBEsol": -0.418, "RPBE": -0.3}, {"member": "an A step (with a square microfacet) of Ag(111)", "r²SCAN+rVV10": -0.59, "PBEsol": -0.645, "RPBE": -0.49}], "agreement": {"margin": 0.02, "all methods": {"on_each_member's_sign": {"agree": 3, "disagree": 0}, "on_each_pair's_order": {"agree": 2, "disagree": 0, "too_close_to_tell": 1}}, "PBEsol against r²SCAN+rVV10": {"on_each_member's_sign": {"agree": 3, "disagree": 0}, "on_each_pair's_order": {"agree": 2, "disagree": 0, "too_close_to_tell": 1}, "mean_difference": -0.0453, "mean_absolute_difference_as_percent_of_the_mean_size": 8.6, "mean_absolute_difference_in_changes_between_members_as_percent_of_their_mean_size": 19.8}, "RPBE against r²SCAN+rVV10": {"on_each_member's_sign": {"agree": 3, "disagree": 0}, "on_each_pair's_order": {"agree": 2, "disagree": 0, "too_close_to_tell": 1}, "mean_difference": 0.104, "mean_absolute_difference_as_percent_of_the_mean_size": 19.7, "mean_absolute_difference_in_changes_between_members_as_percent_of_their_mean_size": 9.1}}}, {"quantity": "adsorption energy at the step's foot, in eV", "methods_and_checks": ["Plane-wave PAW in the DFT code. Sites and paths were searched on a learned potential that was corrected to each member's first method, and were converged in every semilocal one, while any hybrid's values are single points. The steps lie only four to six rows apart, and wider terraces weren't tried. That, the slab's thinness and its k-mesh can each move a small value by a large part of itself. An adsorption energy is from the clean slab and the free atom, and is negative where the atom binds. Against 26 measured adsorption energies of metal atoms, nearly all on metals, r²SCAN+rVV10's median error is 26% (0.53 eV; always guessing the measured median gives 15%), and it binds too strongly in 21. That misses our mark of 10%."], "members": [{"member": "a B step (with a triangular microfacet) of Ag(111)", "r²SCAN+rVV10": -2.537, "PBEsol": -2.774, "RPBE": -1.975}, {"member": "a close-packed step of Ag(100)", "r²SCAN+rVV10": -2.47, "PBEsol": -2.726, "RPBE": -1.894}, {"member": "an A step (with a square microfacet) of Ag(111)", "r²SCAN+rVV10": -2.517, "PBEsol": -2.766, "RPBE": -1.965}], "agreement": {"margin": 0.02, "all methods": {"on_each_member's_sign": {"agree": 3, "disagree": 0}, "on_each_pair's_order": {"agree": 2, "disagree": 0, "too_close_to_tell": 1}}, "PBEsol against r²SCAN+rVV10": {"on_each_member's_sign": {"agree": 3, "disagree": 0}, "on_each_pair's_order": {"agree": 2, "disagree": 0, "too_close_to_tell": 1}, "mean_difference": -0.247, "mean_absolute_difference_as_percent_of_the_mean_size": 9.9, "mean_absolute_difference_in_changes_between_members_as_percent_of_their_mean_size": 28.4}, "RPBE against r²SCAN+rVV10": {"on_each_member's_sign": {"agree": 3, "disagree": 0}, "on_each_pair's_order": {"agree": 2, "disagree": 0, "too_close_to_tell": 1}, "mean_difference": 0.563, "mean_absolute_difference_as_percent_of_the_mean_size": 22.5, "mean_absolute_difference_in_changes_between_members_as_percent_of_their_mean_size": 35.8}}}]}